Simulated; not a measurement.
{"formula": "CuFe2O4", "space_group": "Imma", "property": "magnetic order and moments", "units": {"net spin moment": "μB per formula unit", "spin moment of Cu": "μB", "spin moment of Fe": "μB"}, "notes": ["An atom's calculated moment is the spin within a sphere whose radius is about 0.4 of its shortest bond. That isn't what is measured: in an ionic crystal it leaves out part of the ion's spin, a tenth in one test. So no difference from a measured moment is worked out.", "A ground state's magnetic order is among collinear orders.", "A ground state's net spin moment is of the spins alone.", "A ground state's spin moment of Cu is of the spin within an atomic sphere.", "A ground state's spin moment of Fe is of the spin within an atomic sphere.", "A hybrid's magnetic order is among a few collinear orders from r²SCAN's search.", "The starting structure is a guess, made by putting its elements into the structure of NiFe2O4 from the Materials Project, with 14 atoms in the primitive cell.", "CuFe₂O₄ is a mostly inverse spinel, cubic when quenched and tetragonal when cooled slowly, with Cu and Fe mixed on the octahedral sites. This is an ordered model of the wholly inverse one, in Imma.", "The ground states with a U are in r²SCAN+U (U = 2.5 eV on Fe) and PBE+U (U = 3.5 eV on Fe).", "Each ground state has the lowest of a few collinear magnetic orders, which needn't be the real crystal's.", "A method without structure_from relaxed the crystal itself. Its time sums all of its runs on this crystal, with any search of magnetic orders. A method with structure_from starts from that ground state, whose runs its time leaves out, and so does one with relaxed_again_from, which then relaxes the crystal by its own method. Runs on elements and free atoms, which many crystals share, are mostly left out too. Machines differ, so like runs' times can differ severalfold. K-points are counted before symmetry."], "notes_on_several_methods": [{"methods": ["LDA", "BLYP", "PBE", "PBEsol", "revPBE", "RPBE", "PBE+D3", "revPBE+D3"], "note": "The ground state's runs didn't search the filling of the open d or f shell, so a state of lower energy, perhaps with a gap, may have been missed."}], "caution": "Some of these results are doubtful; see the notes after them.", "calculated": {"the local density approximation": [{"method": "LDA", "program": "dft", "values": {"magnetic order": "ferrimagnetic", "net spin moment": 2.25, "spin moment of Cu": 0.16, "spin moment of Fe": 2.82}, "vCPU_hours": 2.1, "longest_run": "LDA single point (14 atoms, 144 k-points, spin-polarised, light settings): 80 s on 4 vCPUs (Intel Xeon)"}], "GGAs": [{"method": "BLYP", "program": "dft", "values": {"magnetic order": "ferrimagnetic", "net spin moment": 0.93, "spin moment of Cu": 0.46, "spin moment of Fe": 3.47}, "vCPU_hours": 3.6, "longest_run": "BLYP relaxation (14 atoms, 245 k-points, spin-polarised, 10 steps): 2.4 min on 16 vCPUs (Intel Xeon)"}, {"method": "PBE", "program": "dft", "values": {"magnetic order": "ferrimagnetic", "net spin moment": 0.96, "spin moment of Cu": 0.47, "spin moment of Fe": 3.48}, "vCPU_hours": 2.8, "longest_run": "PBE single point (14 atoms, 5×5×5 k-mesh, spin-polarised, light settings): 1.8 min on 4 vCPUs (AMD EPYC)"}, {"method": "PBEsol", "program": "dft", "values": {"magnetic order": "ferrimagnetic", "net spin moment": 0.81, "spin moment of Cu": 0.42, "spin moment of Fe": 3.3}, "vCPU_hours": 3.0, "longest_run": "PBEsol single point (14 atoms, 5×5×5 k-mesh, spin-polarised, light settings): 3.4 min on 4 vCPUs (Intel Xeon)"}, {"method": "revPBE", "program": "dft", "values": {"magnetic order": "ferrimagnetic", "net spin moment": 0.98, "spin moment of Cu": 0.49, "spin moment of Fe": 3.55}, "vCPU_hours": 3.3, "longest_run": "revPBE single point (14 atoms, 5×5×5 k-mesh, spin-polarised, light settings): 2.6 min on 4 vCPUs (Intel Xeon)"}, {"method": "RPBE", "program": "dft", "values": {"magnetic order": "ferrimagnetic", "net spin moment": 0.99, "spin moment of Cu": 0.5, "spin moment of Fe": 3.57}, "vCPU_hours": 4.2, "longest_run": "RPBE relaxation (28 atoms, 120 k-points, spin-polarised, 9 steps): 2.1 min on 16 vCPUs (Intel Xeon)"}], "GGAs with dispersion forces": [{"method": "PBE+D3", "program": "dft", "caution": "Some of these results are doubtful; see the notes after them.", "values": {"magnetic order": "ferrimagnetic", "net spin moment": 0.95, "spin moment of Cu": 0.47, "spin moment of Fe": 3.45}, "vCPU_hours": 3.2, "longest_run": "PBE+D3 single point (14 atoms, 128 k-points, spin-polarised, light settings): 81 s on 4 vCPUs (AMD EPYC)"}, {"method": "revPBE+D3", "program": "dft", "caution": "Some of these results are doubtful; see the notes after them.", "values": {"magnetic order": "ferrimagnetic", "net spin moment": 0.98, "spin moment of Cu": 0.49, "spin moment of Fe": 3.5}, "vCPU_hours": 2.5, "longest_run": "revPBE+D3 single point (14 atoms, 72 k-points, spin-polarised): 3.0 min on 4 vCPUs (Intel Xeon)"}], "meta-GGAs": [{"method": "r²SCAN", "program": "dft", "values": {"magnetic order": "ferrimagnetic", "net spin moment": 1.0, "spin moment of Cu": 0.61, "spin moment of Fe": 3.79}, "vCPU_hours": 1.6, "longest_run": "r²SCAN single point (14 atoms, 72 k-points, spin-polarised, light settings): 54 s on 4 vCPUs (AMD EPYC)"}, {"method": "r²SCAN+D3", "program": "dft", "caution": "Some of these results are doubtful; see the notes after them.", "values": {"magnetic order": "ferrimagnetic", "net spin moment": 1.0, "spin moment of Cu": 0.61, "spin moment of Fe": 3.79}, "vCPU_hours": 1.6, "longest_run": "r²SCAN+D3 relaxation (14 atoms, 5×5×5 k-mesh, spin-polarised, 6 steps): 46 s on 16 vCPUs (Intel Xeon)"}, {"method": "r²SCAN+D4", "program": "dft", "values": {"magnetic order": "ferrimagnetic", "net spin moment": 1.0, "spin moment of Cu": 0.61, "spin moment of Fe": 3.8}, "vCPU_hours": 1.6, "longest_run": "r²SCAN+D4 single point (14 atoms, 245 k-points, spin-polarised): 54 s on 4 vCPUs (AMD EPYC)"}, {"method": "r²SCAN+rVV10", "program": "dft", "values": {"magnetic order": "ferrimagnetic", "net spin moment": 1.0, "spin moment of Cu": 0.61, "spin moment of Fe": 3.79}, "vCPU_hours": 2.1, "longest_run": "r²SCAN+rVV10 relaxation (14 atoms, 5×5×5 k-mesh, spin-polarised, 6 steps): 91 s on 16 vCPUs (AMD EPYC)"}], "functionals with a Hubbard U": [{"method": "PBE+U", "program": "dft", "values": {"magnetic order": "ferrimagnetic", "net spin moment": 1.0, "spin moment of Cu": 0.54, "spin moment of Fe": 3.84}, "vCPU_hours": 1.6, "longest_run": "PBE+U single point (28 atoms, 36 k-points, spin-polarised, light settings): 54 s on 4 vCPUs (AMD EPYC)"}, {"method": "r²SCAN+U", "program": "dft", "values": {"magnetic order": "ferrimagnetic", "net spin moment": 0.0, "spin moment of Cu": 0.7, "spin moment of Fe": 3.94}, "vCPU_hours": 1.5, "longest_run": "r²SCAN+U single point (14 atoms, 72 k-points, spin-polarised): 95 s on 4 vCPUs (AMD EPYC)"}], "hybrid functionals": [{"method": "B3LYP", "program": "dft", "values": {"magnetic order": "ferrimagnetic", "net spin moment": 1.0, "spin moment of Cu": 0.69, "spin moment of Fe": 3.92}, "vCPU_hours": 3.9, "longest_run": "B3LYP relaxation (14 atoms, 48 k-points, spin-polarised, 6 steps): 2.0 min on 16 vCPUs (Intel Xeon)"}, {"method": "HSE06", "program": "dft", "values": {"magnetic order": "ferrimagnetic", "net spin moment": 1.0, "spin moment of Cu": 0.73, "spin moment of Fe": 3.99}, "vCPU_hours": 3.6, "longest_run": "HSE06 single point (14 atoms, 48 k-points, spin-polarised): 2.0 min on 16 vCPUs (Intel Xeon)"}, {"method": "HSE06+D3", "program": "dft", "caution": "Some of these results are doubtful; see the notes after them.", "values": {"magnetic order": "ferrimagnetic", "net spin moment": 1.0, "spin moment of Cu": 0.72, "spin moment of Fe": 3.98}, "vCPU_hours": 4.7, "longest_run": "HSE06+D3 relaxation (14 atoms, 4×4×4 k-mesh, spin-polarised, 5 steps): 2.2 min on 16 vCPUs (AMD EPYC)"}, {"method": "HSEsol", "program": "dft", "values": {"magnetic order": "ferrimagnetic", "net spin moment": 1.0, "spin moment of Cu": 0.71, "spin moment of Fe": 3.96}, "vCPU_hours": 6.4, "longest_run": "HSEsol relaxation (14 atoms, 48 k-points, spin-polarised, 5 steps): 4.7 min on 16 vCPUs (Intel Xeon)"}, {"method": "PBE0", "program": "dft", "values": {"magnetic order": "ferrimagnetic", "net spin moment": 1.0, "spin moment of Cu": 0.73, "spin moment of Fe": 3.99}, "vCPU_hours": 3.8, "longest_run": "PBE0 single point (14 atoms, 48 k-points, spin-polarised): 1.9 min on 16 vCPUs (AMD EPYC)"}, {"method": "r²SCAN0", "program": "dft", "values": {"magnetic order": "ferrimagnetic", "net spin moment": 1.0, "spin moment of Cu": 0.77, "spin moment of Fe": 4.07}, "vCPU_hours": 4.3, "longest_run": "r²SCAN0 relaxation (14 atoms, 48 k-points, spin-polarised, 6 steps): 2.3 min on 16 vCPUs (AMD EPYC)"}, {"method": "r²SCANh", "program": "dft", "values": {"magnetic order": "ferrimagnetic", "net spin moment": 1.0, "spin moment of Cu": 0.69, "spin moment of Fe": 3.93}, "vCPU_hours": 3.3, "longest_run": "r²SCANh single point (14 atoms, 48 k-points, spin-polarised): 92 s on 16 vCPUs (AMD EPYC)"}]}, "notes_on_the_results": {"notes_on_several_methods": [{"methods": ["PBE+D3", "revPBE+D3", "r²SCAN+D3", "HSE06+D3"], "note": "D3's coefficients change steeply with this crystal's size, which may have given it a false cell, energy, modulus or magnetic order."}]}}